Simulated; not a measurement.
{"formula": "Hf2CoPt", "space_group": "Cmcm", "property": "magnetocrystalline anisotropy and orbital moments", "method": {"name": "r²SCAN with spin–orbit coupling, in the projected form, by second variation, summed by tetrahedra", "program": "dft", "known_error": "On 20 ferromagnetic metals in our tests, given their measured structures and orders, it had the measured easy direction for 16 and the anisotropy constant within a factor of two for 10, but another order can reverse its sign. r²SCAN has no unique form for spins that can tilt. On 60 random magnets with small cells, in the DFT code but with smearing, older PAW data and coarser k-meshes, the spin–orbit part in its multicollinear form, which we trust less, differed from the projected form's by a median of 21%, and had the other sign for 6. In the projected form, second variation came within 10% of self-consistent runs for 56 of the 58 of those that had both."}, "notes": ["The anisotropy is for 0 K, and includes the dipolar energy. We haven't tested the orbital moments against measurements.", "An element's sites are numbered as they come in the structure.", "The remaining notes are on the crystal's structure and ground state.", "r²SCAN puts the magnetic metals Cr, Fe and Co too low in energy beside many of their compounds, so one that has been made can seem unstable, most of all where that element is among its competing phases.", "r²SCAN can give a metal moments that are too large, or that the real one lacks, and can choose the wrong order."], "caution": "Some of these results are doubtful; see the notes after them.", "values": {"anisotropy_constant_MJ_per_m3": 0.12, "anisotropy_energy_meV_per_magnetic_atom": 0.054, "easy_axis": "c", "hard_axis": "b", "direction_is_clear_of_the_k_point_error": false, "orbital_moments_μB": {"spins along c": {"Hf1": -0.009, "Co": 0.074}, "spins along a": {"Hf1": -0.026, "Co": 0.071}}}, "structure": {"cell": {"a": 3.269, "b": 19.401, "c": 4.411}, "sites": [["Hf", "4c", 0, 0.0551, 0.25], ["Hf", "4c", 0, 0.8102, 0.25], ["Co", "4c", 0, 0.4367, 0.25], ["Pt", "4c", 0, 0.6671, 0.25]], "relaxed_in": "r²SCAN", "starting_structure": "a calculated one from the Alexandria database"}, "ground_state": {"method": "r²SCAN", "program": "dft", "energy_above_hull_meV_per_atom": 50, "magnetic_order": "antiferromagnetic", "kind_of_order_is_decided_in_this_method": false}, "notes_on_the_results": {"notes": ["In the calculated order, spins are parallel out to 7.32 Å, and opposed in all of the Co–Co pairs at 7.75 Å and in none at 7.78 Å. The real crystal's pattern can be another.", "Spin–orbit coupling is added to the collinear state by second variation. In r²SCAN the spin moments within atomic spheres are Hf1 ±0.12, Co ±1.56 μB.", "The easiest direction comes out as c. Spins along a cost 0.054 meV per magnetic atom more, and along b, the hardest, 0.178. The barrier between the first two is K = 0.124 MJ/m³, to within about 0.126 from the k-points and how they are summed. K is too near its error, so which direction is easier isn't settled.", "In meV per magnetic atom, the energy along a less that along c is made of +0.0271 from spin–orbit coupling in second variation with smearing, +0.0302 from removing the smearing and −0.0034 from the dipolar fields between the atoms (without a sample's shape). Half the change in each element's spin–orbit energy is Hf +0.6777, Co −0.0074, Pt −0.6630. That splits what two elements cause together equally between them, and would add up to the first part if second order were exact. The shares leave out what removing the smearing adds, so they are at best a rough guide to which element causes the anisotropy.", "Orbital moments are means over a site's atoms, projected on orthogonalised (Löwdin) atomic orbitals, in second variation, and positive where parallel to the atom's spin.", "The elements' parts nearly cancel, so second variation may be far off a self-consistent result.", "The dipolar part is summed over the spin density of the run without spin–orbit coupling. It leaves out each atom's field on itself, taking an atom to be all the points that lie nearest to it.", "In its projected form, r²SCAN sees the spin density only along the direction that is being tested, so a tilt of the spins away from that direction has no exchange field.", "The finest k-mesh has 4,536 points. The directions' energies are summed on it by tetrahedra, which have no smearing but converge more slowly with the k-mesh. The density, the spin and orbital moments and the elements' shares have a Gaussian smearing of 0.1 eV. The PAW data and the cutoff, of 627 eV, are the defaults of the DFT code.", "The remaining notes are on the crystal's structure and ground state.", "The magnetic order is undecided, since the lowest states are too close to rank with confidence."]}, "run_times": {"this_property": ["r²SCAN single point (16 atoms, 168 k-points, spin-polarised): 63 s on 16 vCPUs (Intel Xeon).", "NumPy and SciPy, dipolar sum over the spin density: 4 s on 16 vCPUs (Intel Xeon).", "r²SCAN single point with force-theorem magnetic anisotropy, continued from the converged state, 2 runs (16 atoms, 168 k-points, spin-polarised): 6.6 min (1,344-point k-mesh for the non-self-consistent bands) and 13 min (4,536-point k-mesh for the non-self-consistent bands) on 16 vCPUs (Intel Xeon).", "Together these used 5.6 vCPU-hours."]}}